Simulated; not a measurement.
{"formula": "Be2Sn2AsP3", "space_group": "C2", "property": "spin–orbit splittings at the band edges", "method": {"name": "r²SCAN with spin–orbit coupling", "program": "dft", "known_error": "In our tests on 11 semiconductors with no atom heavier than tellurium, r²SCAN's split-off energies were typically 5% under the measured ones (in Carrier and Wei, arXiv:cond-mat/0403409), while its gaps are usually too narrow, and its spin splittings have had only one test against measurement (Sakano et al., arXiv:1205.3005)."}, "notes": ["The bands, and so the gap, were made self-consistent with spin–orbit coupling, with no atom moved.", "Coordinates of k are in the reciprocal axes of the conventional cell."], "values": {"r²SCAN_gap_without_the_coupling_eV": 1.07, "r²SCAN_gap_with_the_coupling_eV": 1.04, "valence_top_at": "near k = (0.01, 0, −0.01)", "conduction_bottom_at": "near k = (0.69, 0, 0.01)", "valence_split_off_energy_eV": 0.15, "valence_spin_splitting_meV": 4, "valence_spin_splitting_coefficient_α_eV_Å": 0.37, "conduction_spin_splitting_meV": 3}, "structure": {"cell": {"a": 12.241, "b": 5.459, "c": 5.458, "beta": 116.31}, "sites": [["Be", "4c", 0.1285, 0, 0.3872], ["Sn", "4c", 0.1259, 0.5118, 0.872], ["As", "2a", 0, 0.2, 0], ["P", "2b", 0, 0.808, 0.5], ["P", "4c", 0.2499, 0.2561, 0.7005]], "relaxed_in": "r²SCAN", "starting_structure": "a calculated one from the Open Quantum Materials Database"}, "ground_state": {"method": "r²SCAN", "program": "dft", "energy_above_hull_meV_per_atom": 6, "magnetic_order": "none"}, "notes_on_the_results": {"notes": ["Without the coupling, the valence edge at Γ has three levels within 215 meV. With it, the second pair of levels there lies 122 meV lower than the first, and the third 281 meV lower. That fits one threefold level which the crystal field has split, with a split-off energy of 154 meV, though the levels' orbitals weren't examined.", "Without the coupling, the conduction edge isn't a threefold level that lies clear of the other bands, so it gets no split-off energy.", "Spins at the valence edge: the band's two branches lie 4.0 meV apart. The edge lies 0.006 Å⁻¹ from Γ, where time reversal makes them meet, and 1.1 meV higher than the band there. Near Γ they part by 2αk, with a linear coefficient α of 0.37 eV Å roughly along [1 0 3] and next to nothing across it. The spins keep mostly to one axis, along [1 0 0]. Their component along it makes up 100% of their squared length, with each direction of k weighted by its splitting squared.", "Spins at the conduction edge: the band's two branches lie 2.5 meV apart. The edge lies 0.173 Å⁻¹ from the zone-boundary point k = (1, 0, 0), where time reversal makes them meet, and 102 meV lower than the band there. That is more than the splitting, so the edge has been moved by something else, and no Rashba coefficient describes it. Close to that point the band's branches part by 2αk, with α of 0.43 eV Å roughly along [2 0 3], 0.26 along [0 1 0], and 0.09 at right angles to both, which doesn't count as the edge's.", "The remaining notes are on the crystal's structure and ground state.", "At its size, the gap in r²SCAN is typically 20 to 40% too narrow, by our tests, and can be under half the real one."]}, "run_times": {"this_property": ["r²SCAN+SOC single point with band energies (8 atoms, 60 k-points, with a search for the band edges): 73 s on 16 vCPUs (AMD EPYC)."]}}